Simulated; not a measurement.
{"formula": "ZrVB2", "space_group": "Amm2", "property": "relaxed structure and formation energy", "method": {"name": "r²SCAN", "program": "dft", "known_error": "On magnetic metals in our tests, it missed measured formation enthalpies by 0.08 eV per atom and volumes by 2% on average. Its competing phases and elements may have used any of our builds. Put on one zero, their energies agreed within 0.13 meV per atom in nine of ten, but about one magnetic run in fifty ended in another state."}, "notes": ["A learned potential took the relaxation's first steps, and DFT finished it. No distortion of lower symmetry was looked for, except any that an order of spins or orbitals brings, so the crystal may be unstable against one.", "The hull is built from a list of measured and predicted phases of these elements, in the same method. Most of those were relaxed by a learned potential and then loosely by DFT, which in a few left the potential's cell as it was.", "In our tests the cohesive energies of 22 transition metals missed by 0.4 eV per atom on average, and a compound carries its elements' errors in proportion.", "The states at the Fermi level are averaged over about 0.1 eV.", "A label such as B1 counts that element's sites, in the structure's order.", "The formation energy is relative to ω-Zr (lower in r²SCAN than its usual form), bcc V and α-rhombohedral B.", "Our list of phases has no other structure of this formula, so none was compared."], "caution": "Some of these results are doubtful; see the notes after them.", "values": {"formation_energy_eV_per_atom": -0.721, "energy_above_hull_meV_per_atom": 142, "cohesive_energy_eV_per_atom": 6.41, "band_gap_eV": 0.0, "states_at_fermi_level_per_eV_per_atom": 0.34, "unenhanced_sommerfeld_coefficient_mJ_per_K2_per_mol_of_atoms": 0.8, "density_g_per_cm3": 5.97, "volume_Å3_per_atom": 11.38, "magnetic_order": "antiferromagnetic", "kind_of_order_is_decided_in_this_method": true, "net_moment_μB_per_formula_unit": 0.0, "dimensions_of_bonding": 3, "is_polar": true, "nearest_neighbours_Å": {"B–B": 1.79, "V–B": 2.25, "Zr–B": 2.48}, "neighbours": {"Zr": "7 B (4 at 2.48, 2 at 2.52 and 1 at 2.57 Å), 6 V (4 at 2.97 and 2 at 2.99 Å) and 4 Zr (2 at 3.09 and 2 at 3.27 Å)", "V": "6 B (2 at 2.25 and 4 at 2.34 Å), 6 Zr (4 at 2.97 and 2 at 2.99 Å) and 4 V (2 at 3.09 and 2 at 3.27 Å) [1 more B at 2.96 Å]", "B1": "2 B at 1.79 Å (120° apart), 4 V at 2.34 Å and 3 Zr (2 at 2.52 and 1 at 2.57 Å)", "B2": "2 B at 1.79 Å (120° apart), 2 V at 2.25 Å and 4 Zr at 2.48 Å"}, "lowest_mixture_of_other_formulas": [{"formula": "ZrB2", "space_group": "P6/mmm", "share_of_atoms": 0.5, "formation_energy_eV_per_atom": -1.063, "structure_is_from": "the Materials Project"}, {"formula": "V3B2", "space_group": "P4/mbm", "share_of_atoms": 0.417, "formation_energy_eV_per_atom": -0.796, "structure_is_from": "the Materials Project"}, {"formula": "Zr", "share_of_atoms": 0.083}], "energy_above_that_mixture_meV_per_atom": 142}, "structure": {"cell": {"a": 3.093, "b": 3.275, "c": 8.99}, "sites": [["Zr", "2a", 0, 0, 0], ["V", "2b", 0.5, 0, 0.2853], ["B", "2a", 0, 0, 0.7136], ["B", "2b", 0.5, 0, 0.6144]], "relaxed_in": "r²SCAN", "before_relaxation": {"source": "a guess, made by putting other elements into a known structure and scaling its cell", "space_group": "Amm2", "cell": {"a": 3.072, "b": 3.297, "c": 8.835}, "sites": [["Zr", "2a", 0, 0, 0], ["V", "2b", 0.5, 0, 0.2866], ["B", "2a", 0, 0, 0.7065], ["B", "2b", 0.5, 0, 0.6004]]}}, "notes_on_the_results": {"notes": ["Only some starts reach its moments, and DFT often gives such a metal moments that the real one lacks, so this one's may not be real."]}, "run_times": {"relaxation_and_ground_state": ["The learned potential PET-OMat, first guess at the structure, which DFT may not use (4 atoms): 10 s on 4 vCPUs (AMD EPYC).", "r²SCAN single point, 13 runs: from 5 s (4 atoms, 672 k-points, light settings) to 18 s (8 atoms, 378 k-points, spin-polarised, light settings) on 4 vCPUs (AMD EPYC), summing to 2.4 min.", "r²SCAN single point (8 atoms, 2,304 k-points, spin-polarised): 67 s on 16 vCPUs (AMD EPYC).", "r²SCAN relaxation, 2 runs (4 atoms, 864 k-points): 14 s (6 steps) and 16 s (7 steps) on 4 vCPUs (AMD EPYC).", "r²SCAN relaxation, 3 runs: from 17 s (4 atoms, 4,400 k-points, 5 steps) to 32 s (4 atoms, 4,608 k-points, 6 steps) on 16 vCPUs, summing to 77 s.", "r²SCAN single point with band energies (8 atoms, 2,304 k-points, bands at 636 k-points, spin-polarised): 68 s on 16 vCPUs (AMD EPYC).", "Together these used 69 vCPU-minutes."]}}